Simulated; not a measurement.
{"formula": "Co2CrTi3(PO4)6", "space_group": "R3", "property": "surface energy and band edges", "of": {"face": "(0 1 -1 2)", "terminations": ["half a plane of Co, with 2 O at 0.19 Å beneath it as cut", "half a plane of Co, with O at 0.15 Å beneath it as cut"]}, "method": {"name": "r²SCAN+U (U = 2.3 eV on Co, 1 eV on Cr and 1.4 eV on Ti) on a slab", "program": "dft"}, "notes": ["The cut leaves half of one plane on each side, and a face that ends in a whole plane can have very different values.", "The cut breaks 8.3 Co–O (2.14 to 2.18 Å), 4.2 Ti–O (2.04 to 2.08 Å) and 1.4 Cr–O (2.01 Å) bonds per nm², for the two new faces together.", "The slab's two sides differ, so its energy and stress are their means, and any pair of numbers is in the order of the terminations.", "With a U, the d or f electrons at a face may have several states, and no other was sought.", "The slab is bare and stoichiometric. A learned potential (PET-OMat) chose its cut.", "The remaining notes are on the crystal's structure and ground state.", "In our tests on oxides, the gap in r²SCAN with a U missed measured ones by 0.5 eV on average, and was about as often too wide as too narrow.", "r²SCAN+U can choose the wrong magnetic order, or give one to a crystal that really has none."], "caution": "Some of these results are doubtful; see the notes after them.", "structure": {"cell": {"a": 8.566, "c": 20.526}, "sites": [["Co", "3a", 0, 0, -0.0006], ["Co", "3a", 0, 0, 0.4983], ["Cr", "3a", 0, 0, 0.6389], ["Ti", "3a", 0, 0, 0.1448], ["Ti", "3a", 0, 0, 0.3572], ["Ti", "3a", 0, 0, 0.8538], ["P", "9b", 0.0038, 0.2938, 0.7473], ["P", "9b", 0.0009, 0.703, 0.2504], ["O", "9b", 0.017, 0.1956, 0.8082], ["O", "9b", 0.004, 0.1975, 0.6862], ["O", "9b", 0.0032, 0.7994, 0.312], ["O", "9b", 0.0231, 0.1912, 0.4247], ["O", "9b", 0.0117, 0.8334, 0.9215], ["O", "9b", 0.1477, 0.6754, 0.8569], ["O", "9b", 0.1698, 0.4869, 0.7431], ["O", "9b", 0.1694, 0.6854, 0.24]], "relaxed_in": "r²SCAN+U (U = 2.3 eV on Co, 1 eV on Cr and 1.4 eV on Ti)", "starting_structure": "a calculated one from the Materials Project", "slab": {"atoms": 108, "thickness_A": 18.1, "surface_cell": {"a": 8.44, "b": 8.56, "gamma": 90.2}}}, "values": {"mean_surface_energy_J_per_m2": null, "ionisation_energy_eV": null, "electron_affinity_eV": null}, "ground_state": {"method": "r²SCAN+U", "program": "dft", "energy_above_hull_meV_per_atom": 11, "magnetic_order": "ferromagnetic", "kind_of_order_is_decided_in_this_method": false}, "notes_on_the_results": {"notes": ["Those differ slightly, which adds to the error of any difference between the runs, and can by itself fail a check.", "As cut, the slab has an electric field inside, from a polar cut or from charge that passes between its sides, and it wasn't relaxed. Another termination of this face needn't have one. Such a field tilts a slab's levels, and makes its energy depend on its thickness. Its electrons may also have filled other orbitals than the crystal's, which can itself give a field. So its figures are unreliable, and none is given as a value.", "The remaining notes are on the crystal's structure and ground state.", "The lowest calculated mixture of competing phases rests on the fitted energy of Co, with which that metal's compounds are usually off by 0.1 eV for each of its atoms, and seldom by over 0.3. Alloys and other metal-rich compounds of Co are left out in r²SCAN+U, and one of them might lower the mixture.", "The magnetic order is undecided, since the lowest states are too close to rank with confidence."], "on_the_method": {"known_error": "None applies, since it gives no value."}}, "run_times": {"this_property": ["The learned potential PET-OMat, first guess at the structure, which DFT may not use (36 atoms): 21 s on 4 vCPUs (AMD EPYC).", "The learned potential PET-OMat, screening and relaxations of candidate slabs, 7 runs: from 6 s (at most 96 atoms) to 16 min (at most 200 atoms, 12 faces) on 16 vCPUs, summing to 34 min.", "r²SCAN+U single point, with its SCF unconverged, 5 runs (spin-polarised, cell with vacuum): from 45 min (108 atoms, 16 k-points) to 2.3 h (216 atoms, 6 k-points) on 32 vCPUs (Intel Xeon), summing to 8.3 h.", "r²SCAN+U single point, out of memory, 5 runs (spin-polarised, cell with vacuum): from 14 s (216 atoms, 6 k-points) to 96 s (180 atoms, 35 k-points) on 32 vCPUs, summing to 4.3 min.", "r²SCAN+U single point, 3 runs (spin-polarised, cell with vacuum): from 1.9 h (180 atoms, 12 k-points) to 4.7 h (108 atoms, 16 k-points) on 32 vCPUs (Intel Xeon), summing to 8.8 h.", "r²SCAN+U single point, 5 runs (spin-polarised): from 2.8 min (36 atoms, 96 k-points) to 26 min (108 atoms, 49 k-points, cell with vacuum) on 16 vCPUs, summing to 51 min.", "r²SCAN+U single point with band energies, 2 runs (36 atoms, bands at 1 k-point, spin-polarised): 35 s (3×3×3 k-mesh) and 80 s (60 k-points) on 16 vCPUs (Intel Xeon).", "HSE06 single point with band energies (36 atoms, 3×3×3 k-mesh, bands at 1 k-point, spin-polarised): 37 min on 32 vCPUs (Intel Xeon).", "PBEsol+U single point, 2 runs (36 atoms, 8 k-points, spin-polarised): 33 to 62 s each on 4 vCPUs (AMD EPYC).", "PBEsol+U search for the lowest filling of the orbitals (36 atoms, 8 k-points, spin-polarised, light settings): 11 min on 4 vCPUs (AMD EPYC).", "HSE06 single point with band energies (36 atoms, 3×3×3 k-mesh, bands at 1 k-point, spin-polarised): 1.7 min on 32 vCPUs (Intel Xeon).", "Together these used 596 vCPU-hours.", "These runs were for 4 cuts of its faces together."]}}